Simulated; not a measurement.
{"formula": "Cu2As2O7", "space_group": "C2/m", "property": "magnetic ground state among collinear orders", "method": {"name": "r²SCAN", "program": "dft", "known_error": "On insulators without a U in our tests, it told rightly whether a magnet has a net moment or is an antiferromagnet in 124 of 135, missed measured ordered moments by 0.4 μB on average, and gave an order to 9 of 22 that really have none."}, "notes": ["The moments are spins alone, and a site's is that within a sphere whose radius is about 0.4 of its atom's shortest bond.", "A label such as O3 counts that element's sites, in the structure's order.", "A real form can lie above another if it is made at high pressure or temperature. DFT can also misrank two forms, as r²SCAN puts rutile above anatase, and hcp Co above bcc."], "caution": "Some of these results are doubtful; see the notes after them.", "values": {"magnetic_order": "antiferromagnetic", "kind_of_order_is_decided_in_this_method": true, "net_moment_μB_per_formula_unit": 0.0, "site_moments_μB": {"Cu": [0.69, -0.69], "O3": [0.05, -0.05]}, "list_of_orders": [{"order": "the ground state's order (spins opposed in all of the Cu–Cu pairs at 3.06 Å, none at 3.76 Å and none at 4.90 Å)", "energy_meV_per_magnetic_atom": -22}, {"order": "spins opposed in all of the Cu–Cu pairs at 3.06 Å, all at 3.76 Å and all at 4.90 Å", "energy_meV_per_magnetic_atom": -19.9}, {"order": "spins opposed in all of the Cu–Cu pairs at 3.06 Å, none at 3.76 Å and all at 4.90 Å", "energy_meV_per_magnetic_atom": -15.1}, {"order": "spins opposed in all of the Cu–Cu pairs at 3.06 Å, all at 3.76 Å and none at 4.90 Å", "energy_meV_per_magnetic_atom": -12.8}, {"order": "parallel spins", "energy_meV_per_magnetic_atom": 0}]}, "structure": {"cell": {"a": 7.23, "b": 8.247, "c": 4.89, "beta": 111.34}, "sites": [["Cu", "4g", 0, 0.3136, 0], ["As", "4i", 0.2061, 0, 0.405], ["O", "2c", 0, 0, 0.5], ["O", "4i", 0.3982, 0, 0.7334], ["O", "8j", 0.2072, 0.1676, 0.2159]], "relaxed_in": "r²SCAN", "starting_structure": "a measured one from the Crystallography Open Database"}, "ground_state": {"method": "r²SCAN", "program": "dft", "energy_above_hull_meV_per_atom": 12}, "notes_on_the_results": {"notes": ["By their coarse meshes of k-points, the list's energies can be several meV off.", "Another structure of this formula, a measured one (COD 4505377) in space group C2/c, lies 10 meV per atom below the crystal.", "Spins are opposed in all of the Cu–Cu pairs at 3.07 Å and in none at 3.76 Å. The spins form (010) layers 1.1 to 3.1 Å apart, two up and two down.", "This is the lowest state found from 13 collinear starts. The list's distances and energies, per Cu, are from rougher runs with fewer k-points, on the structure relaxed from parallel spins. With the two compared states relaxed and with the full k-points, this state lies 23 meV per Cu below parallel spins. The list leaves out further states, from −12.0 up.", "Without a U, the gap in r²SCAN of a compound with moments on an open d shell can be several times too narrow."]}}